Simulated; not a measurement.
{"formula": "LiAg2AsSe4", "space_group": "I-4", "property": "effective masses", "method": {"name": "r²SCAN+rVV10 without spin–orbit coupling or phonons, as the bare bands' conductivity masses, averaged over each edge's carriers at 300 K", "program": "The DFT code and BoltzTraP2 26.3.1"}, "notes": ["A carrier's mass is the harmonic mean over directions.", "The distance to the next band is the least at one k-point, among the states within 0.1 eV of the edge.", "The remaining notes are on the crystal's structure and ground state.", "r²SCAN+rVV10 puts Cu's and Ag's filled d levels too high, so such a compound's gap is typically 0.6 to 1.1 eV too narrow, and can close."], "caution": "Some of these results are doubtful; see the notes after them.", "structure": {"cell": {"a": 5.928, "c": 11.226}, "sites": [["Li", "2a", 0, 0, 0], ["Ag", "2b", 0, 0, 0.5], ["Ag", "2c", 0, 0.5, 0.25], ["As", "2d", 0, 0.5, 0.75], ["Se", "8g", 0.2193, 0.2647, 0.8725]], "relaxed_in": "r²SCAN+rVV10", "starting_structure": "a calculated one from the Alexandria database"}, "values": {"electron_mass_mₑ": 0.34, "electron_masses_by_direction_mₑ": {"in the ab plane": 0.33, "along c": 0.36}, "electron_density_of_states_mass_mₑ": 0.37, "effective_density_of_conduction_states_at_300_K_per_cm3": 5.6e+18, "conduction_bottom_at": "Γ", "distance_to_the_next_conduction_band_eV": 1.41, "hole_mass_mₑ": 0.92, "hole_masses_by_direction_mₑ": {"in the ab plane": 1.0, "along c": 0.76}, "hole_density_of_states_mass_mₑ": 1.4, "effective_density_of_valence_states_at_300_K_per_cm3": 4e+19, "valence_top_at": "Γ", "distance_to_the_next_valence_band_eV": 0.08}, "ground_state": {"method": "r²SCAN+rVV10", "program": "dft", "energy_above_hull_meV_per_atom": 53, "magnetic_order": "none"}, "notes_on_the_results": {"notes": ["The gap of these bands, 0.71 eV, is well under HSE06's with spin–orbit coupling, 1.29, so their edges may be other states than the real ones, or have other shapes."], "on_the_method": {"known_error": "These bands' gap is far from HSE06's, which our tests don't cover, and a light band's mass can then be off by a factor of two or more."}}, "run_times": {"this_property": ["r²SCAN+rVV10 single point with band energies (8 atoms, 128 k-points, bands at 39 k-points): 9 s on 4 vCPUs (AMD EPYC).", "r²SCAN+rVV10 single point with band energies, 5 runs (8 atoms, 128 k-points): from 15 s (bands at 261 k-points) to 25 s (bands at 320 k-points) on 16 vCPUs, summing to 1.7 min.", "BoltzTraP2, band interpolation and Boltzmann transport (8 atoms, 4 bands, 795 irreducible k-points): 23 s on 4 vCPUs (AMD EPYC).", "Together these used 29 vCPU-minutes."]}}